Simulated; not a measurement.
{"formula": "Mo3Sb7", "space_group": "Im-3m", "property": "relaxed structure and ground state", "method": {"name": "OFR2", "program": "VASP 6.6.1", "in_general": "The crystal is relaxed with density functional theory in VASP, a plane-wave PAW code, using OFR2, a meta-GGA functional that takes the density's Laplacian in place of the orbitals' kinetic energy, with spin. DFT starts from a learned potential's guess (PET-MAD or PET-OMat) where that lies near the starting structure, and from the starting structure too where the guess goes far. A few collinear magnetic orders are tried wherever a moment survives, and the relaxation keeps the starting symmetry unless such an order lowers it. All this is at 0 K, for perfectly ordered crystals, without zero-point energy, spin–orbit coupling, a Hubbard U or long-range dispersion forces. VASP gives the energies, forces and stresses, and our own optimiser moves the atoms and the cell, with the stress corrected for the finite cutoff. In our tests 14 of 17 magnets with up to four atoms gave a result, for 4 to 38 core-hours each, and most larger ones hadn't after three hours on 16 CPUs.", "caveats": ["In our tests this functional took one or more elements, which it isn't run on, to energies that seem too low by over 0.1 eV per atom. A compound could do the same."]}, "structure": {"cell": {"a": 9.565}, "sites": [["Mo", "12e", 0.3423, 0, 0], ["Sb", "12d", 0.25, 0, 0.5], ["Sb", "16f", 0.1611, 0.1611, 0.1611]], "relaxed_in": "OFR2", "starting_structure": "a calculated one from the Alexandria database", "before_relaxation": {"space_group": "Im-3m", "cell": {"a": 9.648}, "sites": [["Mo", "12e", 0.3409, 0, 0], ["Sb", "12d", 0.25, 0, 0.5], ["Sb", "16f", 0.1603, 0.1603, 0.1603]]}}, "values": {"volume_Å3_per_atom": 21.88, "density_g_per_cm3": 8.65, "formation_energy_eV_per_atom": -0.027, "band_gap_eV": 0.0, "magnetic_order": "none"}, "notes_on_the_results": {"notes": ["Relaxed Mo₃Sb₇: space group Im-3m, 20 atoms in the primitive cell, 21.88 Å³ per atom, 8.65 g/cm³", "Neighbours: Mo has 8 Sb (4 at 2.78 and 4 at 2.83 Å) and 1 Mo at 3.02 Å. Sb1 has 4 Mo at 2.83 Å and 4 Sb at 3.38 Å. Sb2 has 3 Mo at 2.78 Å and 4 Sb (1 at 2.94 and 3 at 3.08 Å).", "Formation energy: −0.027 eV per atom, from bcc Mo (space group Im-3m) and rhombohedral Sb (space group R-3m).", "Magnetism: no moments. No lower state came from starting with parallel or opposed spins.", "Band gap (OFR2): none, so it is a metal. The density of states at the Fermi level, averaged over about 0.1 eV, is 0.95 per eV per atom."]}, "run_times": {"this_calculation": ["The learned potential PET-MAD, first guess at the structure, which DFT may not use (20 atoms): 14 s on 4 vCPUs (AMD EPYC).", "VASP, OFR2 single point, 2 runs (20 atoms, light settings): 12 min (3×3×3 k-mesh, spin-polarised) and 13 min (4×4×4 k-mesh) on 4 vCPUs.", "VASP, OFR2 single point, 7 runs: from 4.9 min (20 atoms, 5×5×5 k-mesh) to 69 min (40 atoms, 32 k-points, spin-polarised, light settings) on 16 vCPUs, summing to 3.5 h.", "The learned potential PET-OMat, finite-difference Hessian to precondition DFT's relaxation (20 atoms): 9 s on 4 vCPUs (AMD EPYC).", "VASP, OFR2 relaxation (20 atoms, 4×4×4 k-mesh, 4 steps): 16 min on 16 vCPUs (AMD EPYC).", "VASP, OFR2 single point with band energies (20 atoms, 5×5×5 k-mesh, bands at 32 k-points): 18 min on 16 vCPUs (AMD EPYC).", "Together these used 67 vCPU-hours."]}}